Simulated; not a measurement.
{"material": "amorphous In₂O₃", "defect": "Si in place of O", "method": "These results are calculated by density functional theory, in the hybrid HSE06 unless a key names another functional. The film is modelled by 6 periodic cells, with no surface, which were chosen from 8 for a low energy and a wide gap. First the learned potential PET-MAD-S 1.6 quenched them from the melt at about 60 K/ps, with springs to keep hot anions from pairing. r²SCAN then aged each by keeping whichever of over 100 local disturbances lowered it, and r²SCAN+rVV10 relaxed it to zero stress. Plain r²SCAN then relaxed its atoms once more. Each site is a random O atom of a cell. The film only relaxes about the defect, and isn't melted or annealed with it, so an impurity that was there during growth may be bonded otherwise. Our plane-wave PAW DFT code relaxed each charge at fixed volume and spin, first in r²SCAN (500 eV) from distorted starts and from the neighbouring charges' structures, and then in HSE06 (450 eV) from the best of those, at the k-point (¼, ¼, ¼), with Γ too for the band edges. Spin–orbit coupling and zero-point motion are left out. Charged cells have Kumagai and Oba's correction, and vertical levels that of Gake et al., both in our own code, with the film's dielectric constants from perturbation theory in r²SCAN, at Γ in one to three of its cells. A carrier that is trapped away from the defect gets a point charge of its own, even in a neutral cell. Where such a neutral has one pair and no spin, the defect's point charge is shifted by the dipole of the ions' moves. With a distant carrier the correction is rough, and can be off by more than the error stated below.", "known_error": "In our tests, mostly on vacancies, H and main-group guests in oxides and nitrides, a site's thermodynamic level in HSE06 moved by 0.05 eV in VASP at the same structures (root mean square), by 0.2 in a cell four times as large, and by 0.2 with 60% more starts, which moved a mean of six sites by 0.1. Most hardly moved, and a few by 1 eV or more. Those starts moved HSE06's vertical levels by 0.4 eV, and formation energies in both HSE06 and r²SCAN by 0.2, apart from two sites in Si₃N₄. Where we compared them, HSE06's gaps of such cells lay from about 1.5 eV under measured ones (SiO₂ and AlN) to about 1 over (Nb₂O₅), so whether a level near an edge is in a real film's gap isn't settled.", "check_against_measurements": "In HSE06, eleven vertical levels in amorphous oxides were 0.9 eV from measured absorption, photoemission and detrapping energies (root mean square), which misses our bar of 0.6, though an absorption also has the attraction that these leave out. The error in a change was 1.2 eV, against 2.1 for predicting none. HSE06's thermodynamic levels in two silicate glasses failed against redox potentials in melts: under 80% of pairs were in order, and changes were worse than predicting none. A melt compensates each charge and these cells don't, and the errors follow the defect's charge, by about 1 eV for each unit.", "definitions": "A level is the Fermi level at which two relaxed charges are equal in energy, whatever barrier lies between them. A vertical level keeps the atoms of its first charge, and has no attraction between electron and hole. Each method's edges are its own highest filled and lowest empty levels of the same cell with nothing added. They can be tail states, and they and the film's own traps can lie on the miscoordinated atoms that a fast quench leaves. U is the level at which a charge gains an electron less that at which it loses one. It is given only at sites where every carrier is on or beside the defect, so its mean needn't be the difference of the mean levels. A carrier counts as spread if under about half of it lies in a sphere of 15 atoms' volume. So small a cell can't hold a shallow, hydrogen-like state. A state with no unpaired electron is spin-restricted. Each method has its own state of each charge, which is the lowest that it found before any correction, except that one with a spread carrier has to be 0.7 eV lower to count, and one with a carrier trapped elsewhere 0.5 eV. Charges that weren't tried can be lower, as the film itself can trap further carriers. A bond is any contact within 0.45 Å of the covalent radii's sum that no third atom bridges at over 80°. But two cations, or two anions, that have two N or O neighbours in common count as bonded only if they share a filled orbital near the gap. Formation energies have the Fermi level at the method's own valence edge, and exchange atoms with Si and O₂ molecules. They leave out what the glass itself gained, where undoing the defect shows a gain. An atom's spin or share is that in its Voronoi cell. Where a state lists contacts between the film's cations, two that have an N or O neighbour in common appear only if they share a filled orbital near the gap. A real bond can be missing from that list.", "charges_tried": ["+2", "+1", "0", "−1", "−2"], "site": "6 of 6", "place_angstrom": [2.67, 4.4, 0.62], "bonds_of_the_O_that_was_there_in_r2scan": "In at 2.20, In at 2.21, In at 2.22, In at 2.26 Å", "the_host_cells_atoms_by_number_of_bonds_in_r2scan": {"In": {"4": 2, "5": 14, "6": 26}, "O": {"3": 18, "4": 45}}, "structure_before_relaxing_made_from_the_r2scan_host": {"lattice_angstrom": [[11.259, -0.035, -0.654], [-0.027, 11.028, 0.091], [-0.638, 0.089, 11.024]], "positions_angstrom": {"In1": [0.72, 10.88, 9.2], "In2": [7.15, 8.45, 10.65], "In3": [4.49, 6.58, 10.65], "In4": [0.12, 1.04, 3.7], "In5": [6.17, 4.48, 4.5], "In6": [6.63, -0.08, 4.91], "In7": [7.61, 6.42, 7.94], "In8": [10.41, 7.83, 2.29], "In9": [1.18, 4.99, 9.66], "In10": [8.27, 10.17, 2.39], "In11": [10.81, 8.02, 9.07], "In12": [3.63, 9.6, 10.62], "In13": [7.71, 7.74, 4.87], "In14": [8.23, 2.53, 2.06], "In15": [1.79, 7.67, 4.61], "In16": [1.99, 6.27, 1.59], "In17": [2.97, 4.67, 5.1], "In18": [6.49, 0.82, 10.46], "In19": [0.87, 2.53, 6.79], "In20": [9.32, 2.75, 8.66], "In21": [5.06, 8.12, 2.64], "In22": [4.71, 7.29, 5.83], "In23": [-0.7, 5.95, 6.53], "In24": [1.87, 10.05, 2.02], "In25": [1.62, 2.41, 0.79], "In26": [3.01, 10.61, 6.04], "In27": [4.08, 4.63, 8.11], "In28": [4.63, 3.55, 1.15], "In29": [5.5, 9.62, 8.06], "In30": [9.04, 2.07, 5.19], "In31": [2.17, 7.76, 7.84], "In32": [10.31, 10.77, -0.1], "In33": [6.56, 4.09, 10.12], "In34": [7.63, 5.96, 1.83], "In35": [10.71, 9.65, 5.24], "In36": [3.25, 1.99, 3.69], "In37": [8.71, 10.1, 7.73], "In38": [10.16, 5.12, -0.29], "In39": [6.27, 1.98, 7.12], "In40": [0.11, 4.35, 3.65], "In41": [3.28, 1.84, 8.97], "In42": [5.28, 0.47, 1.94], "O43": [10.8, 5.76, 1.65], "O44": [1.98, 3.65, 8.28], "O45": [2.46, 2.71, 5.44], "O46": [6.4, 7.57, 1.16], "O47": [0.03, 9.66, 11.04], "O48": [4.36, 3.42, 9.99], "O49": [8.71, 8.06, 8.79], "O50": [2.01, 0.73, 7.52], "O51": [0.33, 6.61, 8.25], "O52": [1.97, 5.71, 3.6], "O53": [1.72, 1.25, 10.27], "O54": [8.78, 3.69, 0.42], "O55": [10.75, 9.52, 7.48], "O56": [9.86, 0.67, 8.89], "O57": [3.73, 7.26, 1.06], "O58": [8.85, 0.79, 0.81], "O59": [7.88, 0.71, 6.55], "O60": [6.47, 7.98, 6.83], "O61": [3.58, 1.78, 1.6], "O62": [7.17, 2.28, 9.05], "O63": [5.83, 5.66, 8.89], "O64": [2.01, 9.12, 9.42], "O65": [6.0, 6.63, 4.13], "O66": [10.35, 10.03, 3.13], "O67": [0.6, 0.63, 1.64], "O68": [1.29, 2.82, 2.88], "O69": [7.2, 10.22, 9.25], "O70": [0.07, 6.41, 10.91], "O71": [4.99, 0.82, 3.92], "O72": [8.54, 7.45, 2.99], "O73": [7.96, 0.91, 3.56], "O74": [4.39, 3.87, 3.46], "O75": [1.46, 9.16, 6.14], "O76": [-1.11, 3.02, 7.43], "O77": [10.92, 0.86, 5.14], "O78": [4.58, 0.19, 9.49], "O79": [11.7, 4.45, 5.03], "O80": [3.84, 8.84, 7.1], "O81": [8.66, 9.43, 5.66], "O82": [3.89, 9.91, 1.58], "O83": [-0.4, 3.61, 10.58], "O84": [6.63, 9.36, 3.66], "O85": [3.76, 8.4, 4.26], "O86": [5.19, 0.07, 6.49], "O87": [10.0, 2.68, 3.29], "O88": [10.95, 7.44, 4.43], "O89": [6.58, 10.27, 0.96], "O90": [7.65, 4.31, 3.07], "O91": [8.5, 6.41, -0.04], "O92": [9.36, 9.09, 0.81], "O93": [2.63, 6.5, 6.2], "O94": [7.21, 3.11, 5.65], "O95": [1.22, 8.18, 2.58], "O96": [8.54, 6.17, 6.06], "O97": [4.43, 2.69, 7.41], "O98": [2.13, 0.1, 3.97], "O99": [5.13, 8.39, 9.74], "O100": [6.36, 2.08, 1.05], "O101": [3.0, 6.17, 9.16], "O102": [8.54, 4.75, 8.85], "O103": [4.83, 5.14, 6.11], "O104": [6.05, 4.98, 0.72], "Si105": [2.67, 4.4, 0.62]}}, "gap_in_hse06_ev": 1.91, "gap_in_r2scan_ev": 0.88, "levels": [{"charges": "+2/+1", "above_valence_edge_in_hse06_ev": null, "below_conduction_edge_in_hse06_ev": null, "notes_on_hse06": ["Here there is no value, as a carrier is spread over the cell at charge +1."]}, {"charges": "+1/0", "above_valence_edge_in_hse06_ev": null, "below_conduction_edge_in_hse06_ev": null, "notes_on_hse06": ["Here there is no value, as a carrier is spread over the cell at charge +1."]}, {"charges": "0/−1", "above_valence_edge_in_hse06_ev": null, "below_conduction_edge_in_hse06_ev": null, "notes_on_hse06": ["Here there is no value, as a carrier is spread over the cell at charge −1."]}, {"charges": "−1/−2", "above_valence_edge_in_hse06_ev": null, "below_conduction_edge_in_hse06_ev": null, "notes_on_hse06": ["Here there is no value, as a carrier is spread over the cell at charge −1 and −2."]}, {"charges": "+2/0", "above_valence_edge_in_hse06_ev": null, "below_conduction_edge_in_hse06_ev": null, "notes_on_hse06": ["Here there is no value, as our model of point charges can't reliably place the carriers of charge 0."]}], "states_in_hse06": [{"charge": "+2", "unpaired_electrons": 0, "carriers": "some trapped elsewhere in the film", "lowest_of_the_charges_tried_at_fermi_levels": "unknown, as one charge has no reliable energy", "formation_energy_in_r2scan_ev": -1.57, "correction_included_in_hse06_ev": 0.98, "bonds_of_the_added_Si": "O at 1.62, O at 1.64, O at 1.65, In at 2.46 Å", "new_bonds_between_anions": ["O48–Si105 at 1.65 Å", "O100–Si105 at 1.64 Å", "O104–Si105 at 1.62 Å"], "shortest_new_or_shortened_unbridged_contacts_between_the_films_cations": ["In26–In36 at 2.69 Å"], "trapped_pairs": [{"what": "a pair of electrons", "mainly_on": [{"atom": "In26", "share": 0.28, "from_the_added_atom_angstrom": 6.4, "bonds": "O at 2.10, O at 2.15, O at 2.28, In at 2.69 Å"}, {"atom": "In36", "share": 0.14, "from_the_added_atom_angstrom": 4.7, "bonds": "O at 2.08, O at 2.14, O at 2.22, O at 2.23, O at 2.36, In at 2.69 Å"}]}], "other_minima": [{"uncorrected_energy_over_this_in_hse06_ev": 0.38, "unpaired_electrons": 0, "carriers": "some spread over the cell"}], "unpaired_electrons_tried_in_either_method": [0, 2], "starts": {"HSE06": 3, "r²SCAN": 15}, "largest_force_ev_per_angstrom": 0.022, "relaxed_positions_of_atoms_that_moved_over_0.15_angstrom": {"In1": [0.65, 10.8, 9.34], "In2": [7.26, 8.15, 10.6], "In4": [0.05, 0.9, 3.78], "In5": [5.95, 4.44, 4.58], "In7": [7.78, 6.32, 7.8], "In8": [10.36, 7.95, 2.43], "In9": [1.22, 4.98, 9.22], "In10": [8.09, 10.27, 2.29], "In12": [3.7, 9.73, 10.52], "In15": [1.87, 8.53, 4.63], "In16": [1.75, 6.49, 1.7], "In17": [2.65, 4.9, 5.45], "In19": [0.81, 2.56, 6.58], "In20": [9.52, 2.74, 8.37], "In23": [-0.58, 6.17, 6.34], "In24": [1.76, 10.14, 1.78], "In25": [1.59, 2.19, 0.55], "In26": [3.01, 10.83, 6.56], "In27": [4.27, 4.74, 8.07], "In28": [3.44, 3.96, 2.43], "In29": [5.73, 9.48, 8.03], "In30": [9.04, 2.27, 5.14], "In32": [10.13, 10.77, -0.06], "In33": [7.1, 4.29, 10.08], "In34": [7.55, 5.9, 2.02], "In35": [10.56, 9.75, 5.36], "In36": [3.26, 1.4, 4.32], "In37": [8.72, 10.47, 7.75], "In38": [10.45, 5.04, -0.15], "In39": [6.45, 2.08, 7.24], "In40": [0.3, 4.21, 3.45], "In42": [4.86, 0.59, 1.78], "O43": [10.95, 5.95, 1.72], "O44": [2.18, 4.04, 7.47], "O45": [1.43, 2.49, 4.52], "O46": [6.38, 7.39, 1.16], "O47": [-0.15, 9.59, 11.1], "O48": [3.03, 3.49, 10.3], "O49": [8.65, 7.8, 8.98], "O50": [1.71, 1.05, 7.85], "O52": [2.39, 5.46, 3.42], "O53": [2.02, 0.74, 10.59], "O54": [9.15, 3.54, 0.47], "O55": [10.57, 9.51, 7.6], "O56": [10.04, 0.76, 9.08], "O57": [3.71, 6.95, 1.21], "O58": [8.61, 0.8, 0.8], "O59": [8.46, 1.36, 6.98], "O61": [3.1, 1.73, 2.13], "O62": [7.23, 2.36, 9.2], "O63": [6.1, 5.55, 8.72], "O66": [10.08, 10.06, 3.17], "O67": [0.38, 0.78, 1.63], "O68": [1.25, 3.92, 1.61], "O69": [7.36, 10.19, 9.33], "O70": [0.23, 6.29, 10.8], "O71": [5.16, 0.77, 3.76], "O72": [8.69, 7.08, 3.21], "O74": [4.04, 3.49, 4.39], "O75": [1.4, 9.49, 6.48], "O76": [-0.99, 3.42, 7.16], "O77": [10.77, 0.85, 5.2], "O78": [4.61, 0.15, 9.24], "O79": [11.78, 4.76, 4.75], "O80": [3.93, 8.99, 7.19], "O81": [8.44, 9.68, 5.76], "O82": [3.79, 9.76, 1.49], "O83": [0.12, 3.38, 9.95], "O84": [6.72, 9.25, 3.56], "O85": [3.92, 8.57, 4.22], "O86": [5.99, 0.1, 6.68], "O88": [11.06, 7.83, 4.49], "O89": [6.29, 10.44, 0.92], "O90": [7.08, 4.06, 2.78], "O91": [8.48, 6.08, 0.12], "O92": [9.18, 9.05, 0.87], "O93": [2.52, 6.94, 5.99], "O96": [8.69, 6.31, 5.99], "O97": [4.67, 2.76, 7.98], "O98": [1.81, -0.36, 3.76], "O100": [5.7, 2.13, 0.5], "O102": [8.88, 4.73, 8.9], "O103": [4.69, 5.34, 6.15], "O104": [5.88, 4.68, 0.06], "Si105": [4.83, 3.51, 0.44]}}, {"charge": "+1", "unpaired_electrons": 1, "carriers": "some spread over the cell", "lowest_of_the_charges_tried_at_fermi_levels": "unknown, as one charge has no reliable energy", "bonds_of_the_added_Si": "O at 1.62, O at 1.64, O at 1.65, In at 2.46 Å", "new_bonds_between_anions": ["O48–Si105 at 1.65 Å", "O100–Si105 at 1.64 Å", "O104–Si105 at 1.62 Å"], "shortest_new_or_shortened_unbridged_contacts_between_the_films_cations": ["In26–In36 at 2.67 Å"], "atoms_with_most_spin": [{"atom": "In11", "spin": 0.02, "from_the_added_atom_angstrom": 6.7, "bonds": "O at 2.09, O at 2.13, O at 2.17, O at 2.17, O at 2.21 Å"}], "other_minima": [{"uncorrected_energy_over_this_in_hse06_ev": 0.36, "unpaired_electrons": 1, "carriers": "some trapped elsewhere in the film"}, {"uncorrected_energy_over_this_in_hse06_ev": 1.01, "unpaired_electrons": 1}, {"uncorrected_energy_over_this_in_hse06_ev": 1.32, "unpaired_electrons": 1}], "unpaired_electrons_tried_in_either_method": [1, 3], "starts": {"HSE06": 7, "r²SCAN": 15}, "largest_force_ev_per_angstrom": 0.014, "relaxed_positions_of_atoms_that_moved_over_0.15_angstrom": {"In1": [0.66, 10.8, 9.33], "In2": [7.27, 8.14, 10.6], "In4": [0.06, 0.89, 3.78], "In5": [5.95, 4.44, 4.58], "In6": [6.7, -0.14, 4.78], "In7": [7.77, 6.32, 7.8], "In8": [10.36, 7.94, 2.43], "In9": [1.23, 4.98, 9.22], "In10": [8.09, 10.26, 2.29], "In12": [3.71, 9.72, 10.52], "In15": [1.87, 8.53, 4.62], "In16": [1.76, 6.48, 1.7], "In17": [2.66, 4.89, 5.45], "In19": [0.81, 2.56, 6.58], "In20": [9.53, 2.74, 8.37], "In23": [-0.59, 6.16, 6.34], "In24": [1.76, 10.13, 1.77], "In25": [1.58, 2.18, 0.55], "In26": [3.02, 10.83, 6.56], "In27": [4.28, 4.74, 8.07], "In28": [3.44, 3.94, 2.43], "In29": [5.74, 9.48, 8.03], "In30": [9.04, 2.26, 5.14], "In32": [10.13, 10.76, -0.07], "In33": [7.1, 4.29, 10.08], "In34": [7.55, 5.89, 2.02], "In35": [10.56, 9.75, 5.36], "In36": [3.27, 1.39, 4.33], "In37": [8.73, 10.46, 7.75], "In38": [10.45, 5.05, -0.16], "In39": [6.45, 2.07, 7.24], "In40": [0.3, 4.2, 3.45], "In42": [4.86, 0.58, 1.78], "O43": [10.96, 5.94, 1.72], "O44": [2.18, 4.03, 7.47], "O45": [1.43, 2.49, 4.52], "O46": [6.39, 7.39, 1.15], "O47": [-0.14, 9.59, 11.1], "O48": [3.06, 3.51, 10.29], "O49": [8.66, 7.8, 8.97], "O50": [1.72, 1.05, 7.85], "O52": [2.41, 5.45, 3.42], "O53": [2.03, 0.74, 10.59], "O54": [9.17, 3.53, 0.47], "O55": [10.58, 9.51, 7.59], "O56": [10.06, 0.76, 9.07], "O57": [3.72, 6.94, 1.21], "O58": [8.61, 0.8, 0.81], "O59": [8.46, 1.35, 6.98], "O61": [3.1, 1.72, 2.13], "O62": [7.22, 2.36, 9.2], "O63": [6.09, 5.55, 8.74], "O66": [10.09, 10.05, 3.18], "O67": [0.38, 0.77, 1.63], "O68": [1.28, 3.92, 1.61], "O69": [7.37, 10.19, 9.33], "O70": [0.24, 6.29, 10.8], "O71": [5.18, 0.77, 3.75], "O72": [8.7, 7.06, 3.21], "O74": [4.05, 3.48, 4.4], "O75": [1.4, 9.49, 6.48], "O76": [-0.98, 3.42, 7.16], "O77": [10.77, 0.85, 5.2], "O78": [4.62, 0.15, 9.23], "O79": [11.79, 4.76, 4.74], "O80": [3.93, 8.99, 7.19], "O81": [8.44, 9.67, 5.75], "O82": [3.79, 9.75, 1.49], "O83": [0.13, 3.38, 9.95], "O84": [6.73, 9.25, 3.55], "O85": [3.92, 8.57, 4.22], "O86": [5.99, 0.1, 6.67], "O88": [11.06, 7.82, 4.49], "O89": [6.29, 10.44, 0.92], "O90": [7.09, 4.06, 2.79], "O91": [8.49, 6.07, 0.12], "O92": [9.19, 9.04, 0.87], "O93": [2.53, 6.94, 5.98], "O96": [8.68, 6.29, 5.99], "O97": [4.66, 2.75, 7.95], "O98": [1.81, -0.37, 3.75], "O100": [5.71, 2.12, 0.5], "O102": [8.88, 4.73, 8.89], "O103": [4.7, 5.34, 6.15], "O104": [5.9, 4.68, 0.09], "Si105": [4.84, 3.51, 0.45]}}, {"charge": "0", "unpaired_electrons": 0, "carriers": "some trapped elsewhere in the film", "lowest_of_the_charges_tried_at_fermi_levels": "unknown, as one charge has no reliable energy", "bonds_of_the_added_Si": "O at 1.63, O at 1.64, O at 1.64, In at 2.45 Å", "new_bonds_between_anions": ["O48–Si105 at 1.64 Å", "O100–Si105 at 1.64 Å", "O104–Si105 at 1.63 Å"], "shortest_new_or_shortened_unbridged_contacts_between_the_films_cations": ["In26–In36 at 2.69 Å", "In3–In12 at 2.77 Å"], "trapped_pairs": [{"what": "a pair of electrons", "mainly_on": [{"atom": "In26", "share": 0.28, "from_the_added_atom_angstrom": 6.4, "bonds": "O at 2.09, O at 2.17, O at 2.24, In at 2.69 Å"}, {"atom": "In36", "share": 0.11, "from_the_added_atom_angstrom": 4.8, "bonds": "O at 2.07, O at 2.12, O at 2.20, O at 2.25, O at 2.36, In at 2.69 Å"}]}, {"what": "a pair of electrons", "mainly_on": [{"atom": "In12", "share": 0.25, "from_the_added_atom_angstrom": 5.4, "bonds": "O at 2.12, O at 2.18, O at 2.23, In at 2.77 Å"}, {"atom": "In3", "share": 0.12, "from_the_added_atom_angstrom": 3.3, "bonds": "O at 2.17, O at 2.18, O at 2.21, O at 2.22, O at 2.25, In at 2.77 Å"}]}], "other_minima": [{"uncorrected_energy_over_this_in_hse06_ev": 0.22, "unpaired_electrons": 0, "carriers": "some spread over the cell"}, {"uncorrected_energy_over_this_in_hse06_ev": 1.57, "unpaired_electrons": 0, "carriers": "some spread over the cell"}, {"uncorrected_energy_over_this_in_hse06_ev": 1.73, "unpaired_electrons": 0, "carriers": "some spread over the cell"}], "unpaired_electrons_tried_in_either_method": [0, 2], "starts": {"HSE06": 5, "r²SCAN": 21}, "largest_force_ev_per_angstrom": 0.018, "relaxed_positions_of_atoms_that_moved_over_0.15_angstrom": {"In2": [7.53, 8.19, 10.59], "In3": [4.45, 6.93, 10.61], "In4": [0.05, 0.88, 3.82], "In5": [6.02, 4.45, 4.69], "In6": [6.59, -0.25, 4.82], "In7": [7.51, 6.59, 7.83], "In8": [10.35, 7.86, 2.51], "In9": [1.37, 5.06, 9.17], "In10": [8.15, 10.27, 2.38], "In12": [3.43, 9.51, 10.49], "In14": [8.18, 2.49, 2.21], "In15": [1.88, 8.55, 4.61], "In16": [1.83, 6.52, 1.7], "In17": [2.66, 4.88, 5.34], "In19": [0.89, 2.58, 6.58], "In20": [9.86, 2.75, 8.34], "In22": [4.67, 7.4, 5.67], "In23": [-0.7, 6.02, 6.36], "In24": [1.72, 10.1, 1.83], "In25": [1.48, 2.06, 0.46], "In26": [2.96, 10.83, 6.48], "In27": [4.33, 4.56, 8.03], "In28": [3.72, 3.96, 2.33], "In29": [5.59, 9.42, 8.18], "In32": [10.11, 10.78, -0.07], "In33": [7.25, 4.24, 10.02], "In34": [7.66, 5.7, 1.77], "In35": [10.56, 9.72, 5.4], "In36": [3.29, 1.46, 4.28], "In37": [8.5, 10.3, 7.65], "In38": [10.54, 5.03, -0.08], "In39": [6.6, 2.08, 7.35], "In40": [0.27, 4.13, 3.4], "In41": [3.35, 1.65, 9.04], "In42": [4.79, 0.57, 1.73], "O43": [11.04, 5.97, 1.73], "O44": [2.25, 4.07, 7.32], "O45": [1.44, 2.49, 4.51], "O46": [6.54, 7.4, 1.11], "O47": [-0.17, 9.61, 11.13], "O48": [3.45, 3.53, 10.0], "O49": [8.82, 7.9, 8.8], "O50": [1.77, 1.03, 7.81], "O51": [0.37, 6.63, 8.08], "O52": [2.31, 5.14, 3.23], "O53": [2.16, 0.66, 10.55], "O54": [8.81, 3.88, 0.86], "O55": [10.48, 9.71, 7.59], "O56": [10.45, 1.08, 9.46], "O57": [3.85, 6.72, 1.37], "O58": [8.68, 0.86, 0.92], "O59": [8.68, 1.35, 7.18], "O60": [6.43, 8.0, 6.6], "O61": [3.09, 1.83, 2.07], "O62": [7.14, 2.27, 9.35], "O63": [6.38, 4.93, 8.27], "O64": [1.65, 8.98, 9.36], "O66": [10.13, 10.03, 3.26], "O67": [0.39, 0.69, 1.73], "O68": [0.69, 3.69, 1.4], "O69": [7.65, 10.26, 9.59], "O70": [0.37, 6.31, 10.79], "O71": [5.13, 0.7, 3.74], "O72": [8.7, 6.82, 3.17], "O73": [7.96, 0.94, 3.72], "O74": [4.13, 3.49, 4.32], "O75": [1.38, 9.46, 6.45], "O76": [-0.92, 3.5, 7.08], "O78": [4.69, -0.01, 9.33], "O79": [11.78, 4.81, 4.64], "O80": [3.87, 8.99, 7.17], "O81": [8.46, 9.59, 5.67], "O82": [3.73, 9.77, 1.53], "O83": [0.62, 3.26, 9.67], "O84": [6.76, 9.18, 3.57], "O85": [3.94, 8.59, 4.16], "O86": [6.38, -0.05, 6.87], "O88": [10.99, 7.76, 4.56], "O89": [6.37, 10.47, 1.12], "O90": [6.9, 4.05, 2.83], "O91": [8.68, 6.15, -0.08], "O92": [9.28, 9.04, 1.01], "O93": [2.54, 6.93, 5.85], "O97": [4.63, 2.52, 7.65], "O98": [1.84, -0.35, 3.81], "O99": [6.03, 7.69, 9.24], "O100": [5.81, 2.18, 0.56], "O101": [3.19, 6.17, 8.96], "O102": [9.15, 4.5, 9.1], "O103": [4.66, 5.33, 6.13], "O104": [6.03, 4.84, -0.03], "Si105": [5.03, 3.6, 0.3]}}, {"charge": "−1", "unpaired_electrons": 1, "carriers": "some spread over the cell", "lowest_of_the_charges_tried_at_fermi_levels": "unknown, as one charge has no reliable energy", "bonds_of_the_added_Si": "O at 1.63, O at 1.64, O at 1.64, In at 2.45 Å", "new_bonds_between_anions": ["O48–Si105 at 1.64 Å", "O100–Si105 at 1.64 Å", "O104–Si105 at 1.63 Å"], "shortest_new_or_shortened_unbridged_contacts_between_the_films_cations": ["In26–In36 at 2.69 Å", "In3–In12 at 2.76 Å"], "atoms_with_most_spin": [{"atom": "In12", "spin": 0.03, "from_the_added_atom_angstrom": 5.4, "bonds": "O at 2.12, O at 2.17, O at 2.22, In at 2.75 Å"}], "other_minima": [{"uncorrected_energy_over_this_in_hse06_ev": 0.1, "unpaired_electrons": 1}, {"uncorrected_energy_over_this_in_hse06_ev": 0.74, "unpaired_electrons": 1}, {"uncorrected_energy_over_this_in_hse06_ev": 1.87, "unpaired_electrons": 1}, {"uncorrected_energy_over_this_in_hse06_ev": 2.29, "unpaired_electrons": 1}], "unpaired_electrons_tried_in_either_method": [1], "starts": {"HSE06": 7, "r²SCAN": 23}, "largest_force_ev_per_angstrom": 0.05, "relaxed_positions_of_atoms_that_moved_over_0.15_angstrom": {"In2": [7.53, 8.19, 10.59], "In3": [4.45, 6.94, 10.61], "In4": [0.05, 0.88, 3.82], "In5": [6.03, 4.45, 4.69], "In6": [6.59, -0.25, 4.82], "In7": [7.51, 6.58, 7.83], "In8": [10.35, 7.86, 2.52], "In9": [1.37, 5.06, 9.17], "In10": [8.15, 10.27, 2.38], "In12": [3.44, 9.5, 10.5], "In14": [8.18, 2.49, 2.22], "In15": [1.88, 8.55, 4.61], "In16": [1.83, 6.51, 1.7], "In17": [2.67, 4.88, 5.34], "In19": [0.89, 2.58, 6.58], "In20": [9.86, 2.75, 8.34], "In22": [4.67, 7.4, 5.67], "In23": [-0.7, 6.01, 6.36], "In24": [1.71, 10.1, 1.83], "In25": [1.48, 2.06, 0.47], "In26": [2.97, 10.83, 6.49], "In27": [4.33, 4.55, 8.04], "In28": [3.72, 3.96, 2.34], "In29": [5.6, 9.41, 8.18], "In32": [10.11, 10.78, -0.07], "In33": [7.25, 4.24, 10.02], "In34": [7.66, 5.7, 1.77], "In35": [10.56, 9.72, 5.4], "In36": [3.29, 1.45, 4.29], "In37": [8.5, 10.28, 7.66], "In38": [10.54, 5.03, -0.08], "In39": [6.6, 2.07, 7.35], "In40": [0.27, 4.12, 3.4], "In41": [3.35, 1.65, 9.05], "In42": [4.78, 0.57, 1.72], "O43": [11.04, 5.97, 1.74], "O44": [2.25, 4.07, 7.32], "O45": [1.45, 2.48, 4.52], "O46": [6.54, 7.41, 1.11], "O47": [-0.17, 9.61, 11.13], "O48": [3.45, 3.54, 10.0], "O49": [8.81, 7.9, 8.8], "O50": [1.78, 1.02, 7.82], "O51": [0.38, 6.63, 8.08], "O52": [2.31, 5.14, 3.23], "O53": [2.17, 0.66, 10.56], "O54": [8.81, 3.87, 0.86], "O55": [10.49, 9.71, 7.59], "O56": [10.45, 1.08, 9.46], "O57": [3.85, 6.71, 1.37], "O58": [8.68, 0.85, 0.92], "O59": [8.68, 1.34, 7.18], "O60": [6.43, 8.0, 6.59], "O61": [3.09, 1.83, 2.07], "O62": [7.13, 2.27, 9.35], "O63": [6.38, 4.92, 8.27], "O64": [1.66, 8.99, 9.36], "O66": [10.13, 10.03, 3.27], "O67": [0.39, 0.7, 1.73], "O68": [0.7, 3.7, 1.41], "O69": [7.64, 10.26, 9.6], "O70": [0.37, 6.31, 10.79], "O71": [5.14, 0.7, 3.73], "O72": [8.7, 6.81, 3.17], "O73": [7.96, 0.94, 3.72], "O74": [4.13, 3.49, 4.33], "O75": [1.39, 9.46, 6.45], "O76": [-0.92, 3.5, 7.08], "O78": [4.68, -0.02, 9.33], "O79": [11.79, 4.81, 4.64], "O80": [3.88, 8.99, 7.18], "O81": [8.46, 9.58, 5.67], "O82": [3.73, 9.76, 1.54], "O83": [0.63, 3.26, 9.66], "O84": [6.76, 9.18, 3.57], "O85": [3.94, 8.59, 4.16], "O86": [6.37, -0.05, 6.87], "O88": [11.0, 7.75, 4.57], "O89": [6.36, 10.47, 1.12], "O90": [6.89, 4.05, 2.82], "O91": [8.68, 6.14, -0.08], "O92": [9.28, 9.04, 1.02], "O93": [2.55, 6.93, 5.85], "O97": [4.62, 2.52, 7.66], "O98": [1.84, -0.36, 3.81], "O99": [6.03, 7.68, 9.24], "O100": [5.8, 2.17, 0.56], "O101": [3.19, 6.17, 8.95], "O102": [9.15, 4.5, 9.1], "O103": [4.67, 5.33, 6.14], "O104": [6.03, 4.84, -0.03], "Si105": [5.03, 3.6, 0.3]}}, {"charge": "−2", "unpaired_electrons": 0, "carriers": "some spread over the cell", "lowest_of_the_charges_tried_at_fermi_levels": "unknown, as one charge has no reliable energy", "bonds_of_the_added_Si": "O at 1.63, O at 1.64, O at 1.64, In at 2.44 Å", "new_bonds_between_anions": ["O48–Si105 at 1.64 Å", "O100–Si105 at 1.64 Å", "O104–Si105 at 1.63 Å"], "shortest_new_or_shortened_unbridged_contacts_between_the_films_cations": ["In26–In36 at 2.68 Å", "In3–In12 at 2.73 Å"], "other_minima": [{"uncorrected_energy_over_this_in_hse06_ev": 0.08, "unpaired_electrons": 0}, {"uncorrected_energy_over_this_in_hse06_ev": 1.89, "unpaired_electrons": 0}], "unpaired_electrons_tried_in_either_method": [0], "starts": {"HSE06": 3, "r²SCAN": 16}, "largest_force_ev_per_angstrom": 0.041, "relaxed_positions_of_atoms_that_moved_over_0.15_angstrom": {"In2": [7.53, 8.19, 10.59], "In3": [4.44, 6.96, 10.6], "In4": [0.06, 0.88, 3.82], "In5": [6.04, 4.46, 4.69], "In6": [6.59, -0.24, 4.81], "In7": [7.52, 6.57, 7.83], "In8": [10.36, 7.86, 2.52], "In9": [1.37, 5.06, 9.17], "In10": [8.15, 10.27, 2.38], "In12": [3.45, 9.5, 10.5], "In14": [8.18, 2.49, 2.22], "In15": [1.89, 8.56, 4.61], "In16": [1.84, 6.51, 1.7], "In17": [2.67, 4.88, 5.34], "In19": [0.9, 2.58, 6.59], "In20": [9.86, 2.75, 8.34], "In22": [4.67, 7.4, 5.68], "In23": [-0.7, 6.0, 6.37], "In24": [1.71, 10.1, 1.82], "In25": [1.48, 2.06, 0.47], "In26": [3.0, 10.83, 6.5], "In27": [4.33, 4.56, 8.04], "In28": [3.74, 3.96, 2.35], "In29": [5.63, 9.41, 8.18], "In32": [10.11, 10.78, -0.07], "In33": [7.25, 4.23, 10.02], "In34": [7.66, 5.7, 1.77], "In35": [10.57, 9.71, 5.4], "In36": [3.3, 1.44, 4.3], "In37": [8.5, 10.27, 7.66], "In38": [10.55, 5.03, -0.08], "In39": [6.6, 2.07, 7.35], "In40": [0.27, 4.13, 3.4], "In41": [3.36, 1.66, 9.08], "In42": [4.78, 0.58, 1.71], "O43": [11.05, 5.97, 1.74], "O44": [2.26, 4.07, 7.32], "O45": [1.45, 2.48, 4.52], "O46": [6.55, 7.41, 1.11], "O47": [-0.16, 9.61, 11.13], "O48": [3.43, 3.56, 10.01], "O49": [8.82, 7.9, 8.8], "O50": [1.79, 1.03, 7.83], "O51": [0.38, 6.64, 8.08], "O52": [2.32, 5.14, 3.24], "O53": [2.17, 0.66, 10.57], "O54": [8.82, 3.87, 0.86], "O55": [10.5, 9.7, 7.59], "O56": [10.45, 1.08, 9.46], "O57": [3.87, 6.69, 1.39], "O58": [8.68, 0.86, 0.92], "O59": [8.68, 1.33, 7.18], "O60": [6.44, 7.99, 6.59], "O61": [3.09, 1.83, 2.08], "O62": [7.14, 2.26, 9.35], "O63": [6.39, 4.9, 8.27], "O64": [1.67, 9.0, 9.35], "O66": [10.14, 10.02, 3.27], "O67": [0.38, 0.7, 1.73], "O68": [0.71, 3.7, 1.41], "O69": [7.62, 10.24, 9.6], "O70": [0.39, 6.3, 10.79], "O71": [5.15, 0.72, 3.71], "O72": [8.71, 6.8, 3.17], "O73": [7.98, 0.94, 3.72], "O74": [4.14, 3.49, 4.34], "O75": [1.41, 9.46, 6.46], "O76": [-0.92, 3.5, 7.08], "O78": [4.68, -0.02, 9.32], "O79": [11.8, 4.81, 4.64], "O80": [3.89, 8.99, 7.2], "O81": [8.46, 9.57, 5.66], "O82": [3.73, 9.76, 1.54], "O83": [0.62, 3.25, 9.66], "O84": [6.76, 9.18, 3.56], "O85": [3.94, 8.6, 4.16], "O86": [6.35, -0.04, 6.85], "O88": [11.01, 7.75, 4.57], "O89": [6.35, 10.47, 1.12], "O90": [6.89, 4.05, 2.81], "O91": [8.68, 6.14, -0.08], "O92": [9.29, 9.03, 1.02], "O93": [2.56, 6.93, 5.85], "O97": [4.62, 2.52, 7.68], "O98": [1.85, -0.36, 3.8], "O99": [6.04, 7.65, 9.23], "O100": [5.79, 2.17, 0.53], "O101": [3.2, 6.18, 8.95], "O102": [9.15, 4.51, 9.1], "O103": [4.67, 5.34, 6.14], "O104": [6.03, 4.84, -0.04], "Si105": [5.03, 3.61, 0.31]}}]}